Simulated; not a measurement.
{"material": "amorphous B₀.₆Si₀.₄O₁.₇ on GaN", "family": "amorphous insulators on GaN and silicon carbide", "design": {"channel": "GaN", "host": "B", "guest": "Si", "share": 0.4, "nitrogen": 0}, "what": "one periodic stack of amorphous B₀.₆Si₀.₄O₁.₇ and GaN(0001), with two interfaces", "formula": "Ga120B30H18N120O94Si20", "method": "Quenched from the melt with the learned potential PET-MAD, and partly relaxed in r²SCAN with the channel's inner planes held. The barriers use this stack's line-up, HSE06 edges for the channel, and dielectric-dependent PBE0 edges for the vibrating glass. The channel is two mirrored halves, whose backs are capped with hydrogen and face each other across a gap.", "check_against_measurements": {"summary": "Barriers for holes were compared with 18 photoemission values from three groups, mostly of simple oxides on GaN. A change of insulator within one group's values was 0.63 eV off, against 1.03 eV for predicting no change, but among the metal oxides alone it was hardly better than predicting no change. Barriers for electrons failed the same check (1.6 eV off, no better than no change), and oxynitrides, the interface's own dipole and the other properties are unchecked.", "properties": {"barrier for holes": {"bar": "missed, with an error in a change of 0.63 eV, where 0.5 was allowed and predicting no change gives 1.03", "least_change_taken_as_resolved": "0.65 eV"}}, "failed": {"barrier for electrons": "an error in a change of 1.63 eV, against a bar of 0.50 and 1.60 for predicting no change"}}, "known_limit": "Against 12 measured cases on GaN and SiC, ten of this method's conduction edges were within about 0.8 eV, as often high as low. MgO's was about 3 eV too low, and that of an oxide of Al and Ti 1.5 eV too high. So a change in the barrier for electrons between insulators was no better than predicting none.", "caveats": ["By our own rule, a cell is partly crystallised if its cations' strongest Bragg peak is over half a perfect crystal's. Glassy ones have 0.15 to 0.4 of it, and some lie between.", "The hybrid's gaps of these glasses can miss those of real films by about 2 eV either way. Silica's is 9.9 eV against a measured 8.9 (Afanas'ev and Stesmans, 2000), and MgO's barriers on GaN are 2.3 eV for holes and 0.1 for electrons, against a measured 1.2 and 2.8 (Supardan and colleagues, 2019)."], "quench_ps": 13.8, "partly_crystallised": false, "strongest_bragg_peak_of_the_cations": 0.172, "barriers_ev": {"electrons": 5.203, "holes": 2.131}, "r2scan_gap_at_one_k_point_ev": 0.612, "largest_force_left_ev_angstrom": 0.144, "structure_from_learned_potential": {"lattice_angstrom": [[9.567, 5.524, 0.0], [-9.567, 5.524, 0.0], [0.0, 0.0, 48.517]], "sites_fractional": [["Ga", 0.0112, 0.4995, 0.579], ["Ga", 0.1778, 0.8423, 0.5761], ["Ga", 0.9971, 0.0014, 0.5714], ["Ga", 0.1641, 0.3309, 0.5765], ["Ga", 0.3369, 0.677, 0.577], ["Ga", 0.3352, 0.1697, 0.5775], ["Ga", 0.4976, 0.5062, 0.5773], ["Ga", 0.6651, 0.8349, 0.5783], ["Ga", 0.5055, 0.0102, 0.5798], ["Ga", 0.6686, 0.3327, 0.5785], ["Ga", 0.8325, 0.6661, 0.5778], ["Ga", 0.834, 0.1675, 0.5774], ["N", 0.1682, 0.6707, 0.5644], ["N", 0.3423, 0.011, 0.5635], ["N", 0.1657, 0.166, 0.5638], ["N", 0.3305, 0.5017, 0.5652], ["N", 0.5043, 0.8427, 0.5648], ["N", 0.5027, 0.3409, 0.566], ["N", 0.6674, 0.6662, 0.5646], ["N", 0.8307, 0.9984, 0.5638], ["N", 0.6723, 0.1712, 0.5636], ["N", 0.841, 0.503, 0.5672], ["N", 0.0017, 0.8343, 0.5662], ["N", 0.0008, 0.3318, 0.5636], ["Ga", 0.1666, 0.6662, 0.5245], ["Ga", 0.3362, 0.0021, 0.5242], ["Ga", 0.1681, 0.1679, 0.5235], ["Ga", 0.3331, 0.5005, 0.5246], ["Ga", 0.5009, 0.8358, 0.5249], ["Ga", 0.5011, 0.3345, 0.5251], ["Ga", 0.6665, 0.6667, 0.5245], ["Ga", 0.8311, 1.0, 0.5237], ["Ga", 0.6669, 0.1666, 0.5245], ["Ga", 0.8345, 0.4994, 0.5256], ["Ga", 0.0003, 0.832, 0.5241], ["Ga", 0.9994, 0.3329, 0.5242], ["N", 0.0, 0.5, 0.5116], ["N", 0.1667, 0.8333, 0.5116], ["N", 0.0, 0.0, 0.5116], ["N", 0.1667, 0.3333, 0.5116], ["N", 0.3333, 0.6667, 0.5116], ["N", 0.3333, 0.1667, 0.5116], ["N", 0.5, 0.5, 0.5116], ["N", 0.6667, 0.8333, 0.5116], ["N", 0.5, 0.0, 0.5116], ["N", 0.6667, 0.3333, 0.5116], ["N", 0.8333, 0.6667, 0.5116], ["N", 0.8333, 0.1667, 0.5116], ["Ga", 0.0, 0.5, 0.4712], ["Ga", 0.1667, 0.8333, 0.4712], ["Ga", 0.0, 0.0, 0.4712], ["Ga", 0.1667, 0.3333, 0.4712], ["Ga", 0.3333, 0.6667, 0.4712], ["Ga", 0.3333, 0.1667, 0.4712], ["Ga", 0.5, 0.5, 0.4712], ["Ga", 0.6667, 0.8333, 0.4712], ["Ga", 0.5, 0.0, 0.4712], ["Ga", 0.6667, 0.3333, 0.4712], ["Ga", 0.8333, 0.6667, 0.4712], ["Ga", 0.8333, 0.1667, 0.4712], ["N", 0.1667, 0.6667, 0.458], ["N", 0.3333, 1.0, 0.458], ["N", 0.1667, 0.1667, 0.458], ["N", 0.3333, 0.5, 0.458], ["N", 0.5, 0.8333, 0.458], ["N", 0.5, 0.3333, 0.458], ["N", 0.6667, 0.6667, 0.458], ["N", 0.8333, 1.0, 0.458], ["N", 0.6667, 0.1667, 0.458], ["N", 0.8333, 0.5, 0.458], ["N", 0.0, 0.8333, 0.458], ["N", 1.0, 0.3333, 0.458], ["Ga", 0.1667, 0.6667, 0.4177], ["Ga", 0.3333, 1.0, 0.4177], ["Ga", 0.1667, 0.1667, 0.4177], ["Ga", 0.3333, 0.5, 0.4177], ["Ga", 0.5, 0.8333, 0.4177], ["Ga", 0.5, 0.3333, 0.4177], ["Ga", 0.6667, 0.6667, 0.4177], ["Ga", 0.8333, 1.0, 0.4177], ["Ga", 0.6667, 0.1667, 0.4177], ["Ga", 0.8333, 0.5, 0.4177], ["Ga", 0.0, 0.8333, 0.4177], ["Ga", 1.0, 0.3333, 0.4177], ["N", 0.0, 0.5, 0.4045], ["N", 0.1667, 0.8333, 0.4045], ["N", 0.0, 0.0, 0.4045], ["N", 0.1667, 0.3333, 0.4045], ["N", 0.3333, 0.6667, 0.4045], ["N", 0.3333, 0.1667, 0.4045], ["N", 0.5, 0.5, 0.4045], ["N", 0.6667, 0.8333, 0.4045], ["N", 0.5, 0.0, 0.4045], ["N", 0.6667, 0.3333, 0.4045], ["N", 0.8333, 0.6667, 0.4045], ["N", 0.8333, 0.1667, 0.4045], ["Ga", 0.0, 0.5, 0.3642], ["Ga", 0.1667, 0.8333, 0.3642], ["Ga", 0.0, 0.0, 0.3642], ["Ga", 0.1667, 0.3333, 0.3642], ["Ga", 0.3333, 0.6667, 0.3642], ["Ga", 0.3333, 0.1667, 0.3642], ["Ga", 0.5, 0.5, 0.3642], ["Ga", 0.6667, 0.8333, 0.3642], ["Ga", 0.5, 0.0, 0.3642], ["Ga", 0.6667, 0.3333, 0.3642], ["Ga", 0.8333, 0.6667, 0.3642], ["Ga", 0.8333, 0.1667, 0.3642], ["N", 0.1667, 0.6667, 0.351], ["N", 0.3333, 1.0, 0.351], ["N", 0.1667, 0.1667, 0.351], ["N", 0.3333, 0.5, 0.351], ["N", 0.5, 0.8333, 0.351], ["N", 0.5, 0.3333, 0.351], ["N", 0.6667, 0.6667, 0.351], ["N", 0.8333, 1.0, 0.351], ["N", 0.6667, 0.1667, 0.351], ["N", 0.8333, 0.5, 0.351], ["N", 0.0, 0.8333, 0.351], ["N", 1.0, 0.3333, 0.351], ["H", 0.3333, 1.0, 0.33], ["H", 0.1667, 0.1667, 0.33], ["H", 0.3333, 0.5, 0.33], ["H", 0.5, 0.8333, 0.33], ["H", 0.6667, 0.6667, 0.33], ["H", 0.6667, 0.1667, 0.33], ["H", 0.8333, 0.5, 0.33], ["H", 0.0, 0.8333, 0.33], ["H", 1.0, 0.3333, 0.33], ["Ga", 0.9974, 0.4931, 0.0026], ["Ga", 0.1602, 0.8252, 0.9996], ["Ga", 0.9939, 0.9954, 0.9964], ["Ga", 0.1615, 0.3281, 0.0006], ["Ga", 0.3317, 0.6587, 0.0023], ["Ga", 0.3398, 0.1783, 0.9987], ["Ga", 0.492, 0.4804, 0.9999], ["Ga", 0.6629, 0.8335, 0.9976], ["Ga", 0.4921, 0.9857, 0.9997], ["Ga", 0.6668, 0.3272, 0.002], ["Ga", 0.8336, 0.6614, 0.9967], ["Ga", 0.8324, 0.1618, 0.0018], ["N", 0.1649, 0.6611, 0.0143], ["N", 0.3305, 0.0001, 0.0095], ["N", 0.1647, 0.1599, 0.0115], ["N", 0.3334, 0.4915, 0.0134], ["N", 0.4978, 0.8274, 0.0142], ["N", 0.5047, 0.3291, 0.0159], ["N", 0.6612, 0.6595, 0.0084], ["N", 0.831, 0.9939, 0.013], ["N", 0.658, 0.1532, 0.0134], ["N", 0.8323, 0.4984, 0.014], ["N", 0.9957, 0.8308, 0.0118], ["N", 0.9986, 0.3297, 0.0152], ["Ga", 0.1663, 0.666, 0.054], ["Ga", 0.3333, 0.0006, 0.0525], ["Ga", 0.1657, 0.1647, 0.0525], ["Ga", 0.3334, 0.4985, 0.0537], ["Ga", 0.5008, 0.8334, 0.0538], ["Ga", 0.5006, 0.3329, 0.0549], ["Ga", 0.6665, 0.666, 0.0519], ["Ga", 0.8337, 0.999, 0.053], ["Ga", 0.6654, 0.1645, 0.0536], ["Ga", 0.8333, 0.5007, 0.0537], ["Ga", 0.999, 0.8334, 0.0524], ["Ga", 0.0002, 0.3332, 0.0545], ["N", 0.0, 0.5, 0.0667], ["N", 0.1667, 0.8333, 0.0667], ["N", 0.0, 0.0, 0.0667], ["N", 0.1667, 0.3333, 0.0667], ["N", 0.3333, 0.6667, 0.0667], ["N", 0.3333, 0.1667, 0.0667], ["N", 0.5, 0.5, 0.0667], ["N", 0.6667, 0.8333, 0.0667], ["N", 0.5, 0.0, 0.0667], ["N", 0.6667, 0.3333, 0.0667], ["N", 0.8333, 0.6667, 0.0667], ["N", 0.8333, 0.1667, 0.0667], ["Ga", 0.0, 0.5, 0.1071], ["Ga", 0.1667, 0.8333, 0.1071], ["Ga", 0.0, 0.0, 0.1071], ["Ga", 0.1667, 0.3333, 0.1071], ["Ga", 0.3333, 0.6667, 0.1071], ["Ga", 0.3333, 0.1667, 0.1071], ["Ga", 0.5, 0.5, 0.1071], ["Ga", 0.6667, 0.8333, 0.1071], ["Ga", 0.5, 0.0, 0.1071], ["Ga", 0.6667, 0.3333, 0.1071], ["Ga", 0.8333, 0.6667, 0.1071], ["Ga", 0.8333, 0.1667, 0.1071], ["N", 0.1667, 0.6667, 0.1203], ["N", 0.3333, 1.0, 0.1203], ["N", 0.1667, 0.1667, 0.1203], ["N", 0.3333, 0.5, 0.1203], ["N", 0.5, 0.8333, 0.1203], ["N", 0.5, 0.3333, 0.1203], ["N", 0.6667, 0.6667, 0.1203], ["N", 0.8333, 1.0, 0.1203], ["N", 0.6667, 0.1667, 0.1203], ["N", 0.8333, 0.5, 0.1203], ["N", 0.0, 0.8333, 0.1203], ["N", 1.0, 0.3333, 0.1203], ["Ga", 0.1667, 0.6667, 0.1606], ["Ga", 0.3333, 1.0, 0.1606], ["Ga", 0.1667, 0.1667, 0.1606], ["Ga", 0.3333, 0.5, 0.1606], ["Ga", 0.5, 0.8333, 0.1606], ["Ga", 0.5, 0.3333, 0.1606], ["Ga", 0.6667, 0.6667, 0.1606], ["Ga", 0.8333, 1.0, 0.1606], ["Ga", 0.6667, 0.1667, 0.1606], ["Ga", 0.8333, 0.5, 0.1606], ["Ga", 0.0, 0.8333, 0.1606], ["Ga", 1.0, 0.3333, 0.1606], ["N", 0.0, 0.5, 0.1738], ["N", 0.1667, 0.8333, 0.1738], ["N", 0.0, 0.0, 0.1738], ["N", 0.1667, 0.3333, 0.1738], ["N", 0.3333, 0.6667, 0.1738], ["N", 0.3333, 0.1667, 0.1738], ["N", 0.5, 0.5, 0.1738], ["N", 0.6667, 0.8333, 0.1738], ["N", 0.5, 0.0, 0.1738], ["N", 0.6667, 0.3333, 0.1738], ["N", 0.8333, 0.6667, 0.1738], ["N", 0.8333, 0.1667, 0.1738], ["Ga", 0.0, 0.5, 0.2141], ["Ga", 0.1667, 0.8333, 0.2141], ["Ga", 0.0, 0.0, 0.2141], ["Ga", 0.1667, 0.3333, 0.2141], ["Ga", 0.3333, 0.6667, 0.2141], ["Ga", 0.3333, 0.1667, 0.2141], ["Ga", 0.5, 0.5, 0.2141], ["Ga", 0.6667, 0.8333, 0.2141], ["Ga", 0.5, 0.0, 0.2141], ["Ga", 0.6667, 0.3333, 0.2141], ["Ga", 0.8333, 0.6667, 0.2141], ["Ga", 0.8333, 0.1667, 0.2141], ["N", 0.1667, 0.6667, 0.2273], ["N", 0.3333, 1.0, 0.2273], ["N", 0.1667, 0.1667, 0.2273], ["N", 0.3333, 0.5, 0.2273], ["N", 0.5, 0.8333, 0.2273], ["N", 0.5, 0.3333, 0.2273], ["N", 0.6667, 0.6667, 0.2273], ["N", 0.8333, 1.0, 0.2273], ["N", 0.6667, 0.1667, 0.2273], ["N", 0.8333, 0.5, 0.2273], ["N", 0.0, 0.8333, 0.2273], ["N", 1.0, 0.3333, 0.2273], ["H", 0.3333, 1.0, 0.2483], ["H", 0.1667, 0.1667, 0.2483], ["H", 0.3333, 0.5, 0.2483], ["H", 0.5, 0.8333, 0.2483], ["H", 0.6667, 0.6667, 0.2483], ["H", 0.6667, 0.1667, 0.2483], ["H", 0.8333, 0.5, 0.2483], ["H", 0.0, 0.8333, 0.2483], ["H", 1.0, 0.3333, 0.2483], ["O", 0.0631, 0.7166, 0.8616], ["B", 0.288, 0.1851, 0.6781], ["Si", 0.1754, 0.6125, 0.9102], ["Si", 0.6613, 0.6792, 0.6317], ["O", 0.515, 0.3149, 0.9146], ["O", 0.7705, 0.4014, 0.7364], ["O", 0.8636, 0.6537, 0.9592], ["B", 0.0844, 0.6214, 0.6976], ["B", 0.1871, 0.8332, 0.6344], ["O", 0.0406, 0.7387, 0.6327], ["O", 0.0759, 0.9369, 0.7366], ["O", 0.0398, 0.5173, 0.8386], ["O", 0.0933, 0.7394, 0.7095], ["O", 0.84, 0.0408, 0.6621], ["B", 0.29, 0.3446, 0.78], ["Si", 0.3851, 0.2761, 0.9354], ["B", 0.0172, 0.1646, 0.7869], ["O", 0.2903, 0.1052, 0.938], ["O", 0.8474, 0.2061, 0.9658], ["B", 0.3636, 0.7691, 0.9491], ["Si", 0.5426, 0.2578, 0.8857], ["O", 0.4236, 0.8356, 0.8126], ["B", 0.3848, 0.5989, 0.6265], ["O", 0.8647, 0.6756, 0.7364], ["O", 0.9081, 0.9021, 0.6962], ["O", 0.1435, 0.4596, 0.9194], ["O", 0.3386, 0.6612, 0.9652], ["O", 0.6514, 0.3814, 0.8661], ["B", 0.9472, 0.1704, 0.741], ["B", 0.6805, 0.1551, 0.9134], ["O", 0.4795, 0.1419, 0.776], ["Si", 0.0231, 0.824, 0.8476], ["O", 0.6235, 0.5138, 0.6484], ["B", 0.4842, 0.9464, 0.7092], ["O", 0.2721, 0.9624, 0.8992], ["Si", 0.9681, 0.0158, 0.9271], ["B", 0.2569, 0.2445, 0.6291], ["O", 0.347, 0.4264, 0.8056], ["O", 0.7291, 0.5138, 0.694], ["O", 0.0245, 0.144, 0.7223], ["O", 0.1514, 0.3357, 0.9644], ["O", 0.5995, 0.3143, 0.8108], ["O", 0.4914, 0.0727, 0.7073], ["O", 0.0265, 0.5002, 0.7571], ["B", 0.8974, 0.6326, 0.8117], ["O", 0.9872, 0.4883, 0.7039], ["O", 0.3369, 0.242, 0.7783], ["B", 0.6054, 0.7514, 0.8374], ["O", 0.5594, 0.0565, 0.6154], ["O", 0.2493, 0.8857, 0.6105], ["O", 0.3399, 0.4384, 0.7554], ["Si", 0.7376, 0.5237, 0.7289], ["Si", 0.8185, 0.3217, 0.953], ["B", 0.9401, 0.7725, 0.6325], ["B", 0.9534, 0.3741, 0.8383], ["O", 0.3735, 0.6986, 0.6138], ["O", 0.6392, 0.8425, 0.815], ["Si", 0.8198, 0.9069, 0.8732], ["O", 0.4028, 0.1734, 0.8671], ["O", 0.0052, 0.287, 0.839], ["B", 0.9545, 0.1451, 0.8363], ["O", 0.3177, 0.7463, 0.9226], ["Si", 0.9203, 0.4063, 0.7329], ["O", 0.4182, 0.2185, 0.6864], ["B", 0.5306, 0.1778, 0.8023], ["O", 0.4951, 0.5692, 0.6174], ["O", 0.39, 0.8341, 0.6937], ["O", 0.6828, 0.3226, 0.9648], ["O", 0.5952, 0.1465, 0.8925], ["O", 0.2647, 0.8724, 0.6578], ["O", 0.9605, 0.4808, 0.9623], ["Si", 0.8604, 0.1749, 0.6449], ["O", 0.1805, 0.3055, 0.6158], ["O", 0.6896, 0.8186, 0.6144], ["O", 0.4146, 0.3217, 0.9683], ["O", 0.9833, 0.7726, 0.8155], ["O", 0.9748, 0.0969, 0.812], ["O", 0.7277, 0.1961, 0.6492], ["B", 0.4718, 0.5413, 0.8084], ["O", 0.0959, 0.7392, 0.7639], ["O", 0.9546, 0.8928, 0.6431], ["O", 0.3004, 0.3438, 0.9215], ["O", 0.1392, 0.7688, 0.9636], ["B", 0.6036, 0.9486, 0.9484], ["O", 0.1616, 0.9772, 0.8494], ["O", 0.8133, 0.6791, 0.6181], ["O", 0.8901, 0.0584, 0.8581], ["Si", 0.0341, 0.7757, 0.7372], ["O", 0.1734, 0.0782, 0.6903], ["Si", 0.9984, 0.6446, 0.9499], ["O", 0.5185, 0.612, 0.8333], ["B", 0.4344, 0.1557, 0.7106], ["O", 0.5295, 0.6982, 0.7372], ["B", 0.5488, 0.8254, 0.7451], ["B", 0.0183, 0.6012, 0.7719], ["B", 0.539, 0.8451, 0.7993], ["B", 0.0973, 0.6154, 0.8588], ["O", 0.5718, 0.9264, 0.7256], ["B", 0.4342, 0.9435, 0.8279], ["Si", 0.2989, 0.0059, 0.8669], ["O", 0.6566, 0.0363, 0.9268], ["O", 0.0292, 0.181, 0.9204], ["Si", 0.0478, 0.0201, 0.7123], ["O", 0.5472, 0.8613, 0.7716], ["O", 0.6697, 0.3093, 0.6152], ["O", 0.6602, 0.8055, 0.8628], ["O", 0.3936, 0.1869, 0.7343], ["O", 0.2916, 0.5145, 0.646], ["O", 0.359, 0.9162, 0.8516], ["O", 0.5609, 0.6001, 0.7856], ["B", 0.6456, 0.1853, 0.6263], ["O", 0.7029, 0.7537, 0.6624], ["O", 0.9162, 0.5594, 0.7909], ["Si", 0.1329, 0.4101, 0.6348], ["O", 0.8815, 0.156, 0.6125], ["O", 0.9142, 0.1116, 0.7664], ["O", 0.663, 0.885, 0.9614], ["O", 0.7902, 0.2865, 0.9203], ["O", 0.1394, 0.2739, 0.78], ["O", 0.2634, 0.253, 0.6567], ["O", 0.5912, 0.5007, 0.7381], ["O", 0.8331, 0.9307, 0.9064], ["Si", 0.1531, 0.33, 0.9319], ["B", 0.2798, 0.7896, 0.6765], ["O", 0.1876, 0.6114, 0.8772], ["O", 0.1788, 0.648, 0.6772], ["Si", 0.7119, 0.3911, 0.8354], ["O", 0.01, 0.3098, 0.6553], ["O", 0.8982, 0.8235, 0.8638], ["O", 0.5227, 0.0793, 0.8203], ["O", 0.8129, 0.323, 0.8352], ["O", 0.0748, 0.9666, 0.9142], ["Si", 0.4992, 0.558, 0.7546], ["B", 0.4025, 0.1932, 0.7631], ["Si", 0.8478, 0.9023, 0.6662], ["O", 0.0399, 0.6298, 0.9186], ["B", 0.6687, 0.5111, 0.6719], ["O", 0.0858, 0.4834, 0.612], ["O", 0.9583, 0.9842, 0.9596], ["O", 0.4633, 0.9151, 0.958], ["B", 0.2108, 0.0087, 0.9177], ["O", 0.7904, 0.5578, 0.8293], ["O", 0.3134, 0.1852, 0.6141], ["O", 0.8958, 0.2525, 0.7314]]}, "structure_after_r2scan": {"lattice_angstrom": [[9.567, 5.524, 0.0], [-9.567, 5.524, 0.0], [0.0, 0.0, 48.517]], "sites_fractional": [["Ga", 0.0101, 0.4994, 0.5797], ["Ga", 0.1764, 0.8406, 0.578], ["Ga", 0.997, 0.0015, 0.572], ["Ga", 0.1631, 0.3309, 0.5767], ["Ga", 0.3363, 0.6758, 0.5773], ["Ga", 0.3334, 0.1693, 0.5791], ["Ga", 0.4965, 0.505, 0.5779], ["Ga", 0.6648, 0.8343, 0.5785], ["Ga", 0.5046, 0.0089, 0.5802], ["Ga", 0.6671, 0.3314, 0.5792], ["Ga", 0.8313, 0.6657, 0.5789], ["Ga", 0.8335, 0.1673, 0.5772], ["N", 0.1677, 0.6705, 0.5648], ["N", 0.3396, 0.0095, 0.5646], ["N", 0.1655, 0.1662, 0.564], ["N", 0.3304, 0.5013, 0.5652], ["N", 0.5036, 0.8418, 0.5649], ["N", 0.5008, 0.3391, 0.5664], ["N", 0.6666, 0.6648, 0.5649], ["N", 0.8303, 0.9979, 0.5638], ["N", 0.6712, 0.1707, 0.5638], ["N", 0.8395, 0.5025, 0.5676], ["N", 0.0007, 0.8335, 0.5668], ["N", 0.0007, 0.3327, 0.5638], ["Ga", 0.1666, 0.6665, 0.5249], ["Ga", 0.3357, 0.002, 0.525], ["Ga", 0.1682, 0.1679, 0.5238], ["Ga", 0.3332, 0.5005, 0.5247], ["Ga", 0.5008, 0.8358, 0.5251], ["Ga", 0.5005, 0.3342, 0.5255], ["Ga", 0.6665, 0.6663, 0.5248], ["Ga", 0.8311, 0.9999, 0.5238], ["Ga", 0.6667, 0.1666, 0.5247], ["Ga", 0.8344, 0.4995, 0.526], ["Ga", 0.0003, 0.8317, 0.5246], ["Ga", 0.9996, 0.3333, 0.5244], ["N", 0.0, 0.5, 0.5116], ["N", 0.1667, 0.8333, 0.5116], ["N", 0.0, 0.0, 0.5116], ["N", 0.1667, 0.3333, 0.5116], ["N", 0.3333, 0.6667, 0.5116], ["N", 0.3333, 0.1667, 0.5116], ["N", 0.5, 0.5, 0.5116], ["N", 0.6667, 0.8333, 0.5116], ["N", 0.5, 0.0, 0.5116], ["N", 0.6667, 0.3333, 0.5116], ["N", 0.8333, 0.6667, 0.5116], ["N", 0.8333, 0.1667, 0.5116], ["Ga", 0.0, 0.5, 0.4712], ["Ga", 0.1667, 0.8333, 0.4712], ["Ga", 0.0, 0.0, 0.4712], ["Ga", 0.1667, 0.3333, 0.4712], ["Ga", 0.3333, 0.6667, 0.4712], ["Ga", 0.3333, 0.1667, 0.4712], ["Ga", 0.5, 0.5, 0.4712], ["Ga", 0.6667, 0.8333, 0.4712], ["Ga", 0.5, 0.0, 0.4712], ["Ga", 0.6667, 0.3333, 0.4712], ["Ga", 0.8333, 0.6667, 0.4712], ["Ga", 0.8333, 0.1667, 0.4712], ["N", 0.1667, 0.6667, 0.458], ["N", 0.3333, 1.0, 0.458], ["N", 0.1667, 0.1667, 0.458], ["N", 0.3333, 0.5, 0.458], ["N", 0.5, 0.8333, 0.458], ["N", 0.5, 0.3333, 0.458], ["N", 0.6667, 0.6667, 0.458], ["N", 0.8333, 1.0, 0.458], ["N", 0.6667, 0.1667, 0.458], ["N", 0.8333, 0.5, 0.458], ["N", 0.0, 0.8333, 0.458], ["N", 1.0, 0.3333, 0.458], ["Ga", 0.1667, 0.6667, 0.4177], ["Ga", 0.3333, 1.0, 0.4177], ["Ga", 0.1667, 0.1667, 0.4177], ["Ga", 0.3333, 0.5, 0.4177], ["Ga", 0.5, 0.8333, 0.4177], ["Ga", 0.5, 0.3333, 0.4177], ["Ga", 0.6667, 0.6667, 0.4177], ["Ga", 0.8333, 1.0, 0.4177], ["Ga", 0.6667, 0.1667, 0.4177], ["Ga", 0.8333, 0.5, 0.4177], ["Ga", 0.0, 0.8333, 0.4177], ["Ga", 1.0, 0.3333, 0.4177], ["N", 0.0, 0.5, 0.4045], ["N", 0.1667, 0.8333, 0.4045], ["N", 0.0, 0.0, 0.4045], ["N", 0.1667, 0.3333, 0.4045], ["N", 0.3333, 0.6667, 0.4045], ["N", 0.3333, 0.1667, 0.4045], ["N", 0.5, 0.5, 0.4045], ["N", 0.6667, 0.8333, 0.4045], ["N", 0.5, 0.0, 0.4045], ["N", 0.6667, 0.3333, 0.4045], ["N", 0.8333, 0.6667, 0.4045], ["N", 0.8333, 0.1667, 0.4045], ["Ga", 0.0, 0.5, 0.3642], ["Ga", 0.1667, 0.8333, 0.3642], ["Ga", 0.0, 0.0, 0.3642], ["Ga", 0.1667, 0.3333, 0.3642], ["Ga", 0.3333, 0.6667, 0.3642], ["Ga", 0.3333, 0.1667, 0.3642], ["Ga", 0.5, 0.5, 0.3642], ["Ga", 0.6667, 0.8333, 0.3642], ["Ga", 0.5, 0.0, 0.3642], ["Ga", 0.6667, 0.3333, 0.3642], ["Ga", 0.8333, 0.6667, 0.3642], ["Ga", 0.8333, 0.1667, 0.3642], ["N", 0.1667, 0.6667, 0.351], ["N", 0.3333, 1.0, 0.351], ["N", 0.1667, 0.1667, 0.351], ["N", 0.3333, 0.5, 0.351], ["N", 0.5, 0.8333, 0.351], ["N", 0.5, 0.3333, 0.351], ["N", 0.6667, 0.6667, 0.351], ["N", 0.8333, 1.0, 0.351], ["N", 0.6667, 0.1667, 0.351], ["N", 0.8333, 0.5, 0.351], ["N", 0.0, 0.8333, 0.351], ["N", 1.0, 0.3333, 0.351], ["H", 0.3333, 1.0, 0.33], ["H", 0.1667, 0.1667, 0.33], ["H", 0.3333, 0.5, 0.33], ["H", 0.5, 0.8333, 0.33], ["H", 0.6667, 0.6667, 0.33], ["H", 0.6667, 0.1667, 0.33], ["H", 0.8333, 0.5, 0.33], ["H", 0.0, 0.8333, 0.33], ["H", 1.0, 0.3333, 0.33], ["Ga", 0.9991, 0.496, 0.0025], ["Ga", 0.1612, 0.8282, 0.0003], ["Ga", 0.9971, 0.9994, 0.9982], ["Ga", 0.1634, 0.3328, 0.0002], ["Ga", 0.3333, 0.6618, 0.0021], ["Ga", 0.3417, 0.1819, 0.9991], ["Ga", 0.4929, 0.4833, 0.9993], ["Ga", 0.6645, 0.8393, 0.9975], ["Ga", 0.4935, 0.9895, 0.9995], ["Ga", 0.6683, 0.33, 0.0021], ["Ga", 0.8341, 0.6647, 0.9974], ["Ga", 0.8336, 0.1646, 0.0016], ["N", 0.1662, 0.6633, 0.0144], ["N", 0.3314, 0.003, 0.0101], ["N", 0.1679, 0.166, 0.0118], ["N", 0.3354, 0.4954, 0.0135], ["N", 0.4989, 0.8309, 0.0143], ["N", 0.5066, 0.3321, 0.016], ["N", 0.6621, 0.6638, 0.0085], ["N", 0.8323, 0.9975, 0.0135], ["N", 0.6595, 0.156, 0.0135], ["N", 0.8339, 0.5012, 0.0142], ["N", 0.9968, 0.8332, 0.0127], ["N", 0.9999, 0.3325, 0.0152], ["Ga", 0.1665, 0.666, 0.054], ["Ga", 0.3336, 0.0011, 0.0524], ["Ga", 0.1663, 0.1661, 0.0526], ["Ga", 0.3338, 0.4991, 0.0534], ["Ga", 0.5009, 0.8337, 0.0537], ["Ga", 0.5009, 0.3334, 0.0548], ["Ga", 0.6661, 0.6665, 0.0516], ["Ga", 0.8332, 0.9994, 0.0532], ["Ga", 0.6654, 0.1648, 0.0534], ["Ga", 0.8334, 0.501, 0.0537], ["Ga", 0.9989, 0.8334, 0.0527], ["Ga", 0.0003, 0.3335, 0.0543], ["N", 0.0, 0.5, 0.0667], ["N", 0.1667, 0.8333, 0.0667], ["N", 0.0, 0.0, 0.0667], ["N", 0.1667, 0.3333, 0.0667], ["N", 0.3333, 0.6667, 0.0667], ["N", 0.3333, 0.1667, 0.0667], ["N", 0.5, 0.5, 0.0667], ["N", 0.6667, 0.8333, 0.0667], ["N", 0.5, 0.0, 0.0667], ["N", 0.6667, 0.3333, 0.0667], ["N", 0.8333, 0.6667, 0.0667], ["N", 0.8333, 0.1667, 0.0667], ["Ga", 0.0, 0.5, 0.1071], ["Ga", 0.1667, 0.8333, 0.1071], ["Ga", 0.0, 0.0, 0.1071], ["Ga", 0.1667, 0.3333, 0.1071], ["Ga", 0.3333, 0.6667, 0.1071], ["Ga", 0.3333, 0.1667, 0.1071], ["Ga", 0.5, 0.5, 0.1071], ["Ga", 0.6667, 0.8333, 0.1071], ["Ga", 0.5, 0.0, 0.1071], ["Ga", 0.6667, 0.3333, 0.1071], ["Ga", 0.8333, 0.6667, 0.1071], ["Ga", 0.8333, 0.1667, 0.1071], ["N", 0.1667, 0.6667, 0.1203], ["N", 0.3333, 1.0, 0.1203], ["N", 0.1667, 0.1667, 0.1203], ["N", 0.3333, 0.5, 0.1203], ["N", 0.5, 0.8333, 0.1203], ["N", 0.5, 0.3333, 0.1203], ["N", 0.6667, 0.6667, 0.1203], ["N", 0.8333, 1.0, 0.1203], ["N", 0.6667, 0.1667, 0.1203], ["N", 0.8333, 0.5, 0.1203], ["N", 0.0, 0.8333, 0.1203], ["N", 1.0, 0.3333, 0.1203], ["Ga", 0.1667, 0.6667, 0.1606], ["Ga", 0.3333, 1.0, 0.1606], ["Ga", 0.1667, 0.1667, 0.1606], ["Ga", 0.3333, 0.5, 0.1606], ["Ga", 0.5, 0.8333, 0.1606], ["Ga", 0.5, 0.3333, 0.1606], ["Ga", 0.6667, 0.6667, 0.1606], ["Ga", 0.8333, 1.0, 0.1606], ["Ga", 0.6667, 0.1667, 0.1606], ["Ga", 0.8333, 0.5, 0.1606], ["Ga", 0.0, 0.8333, 0.1606], ["Ga", 1.0, 0.3333, 0.1606], ["N", 0.0, 0.5, 0.1738], ["N", 0.1667, 0.8333, 0.1738], ["N", 0.0, 0.0, 0.1738], ["N", 0.1667, 0.3333, 0.1738], ["N", 0.3333, 0.6667, 0.1738], ["N", 0.3333, 0.1667, 0.1738], ["N", 0.5, 0.5, 0.1738], ["N", 0.6667, 0.8333, 0.1738], ["N", 0.5, 0.0, 0.1738], ["N", 0.6667, 0.3333, 0.1738], ["N", 0.8333, 0.6667, 0.1738], ["N", 0.8333, 0.1667, 0.1738], ["Ga", 0.0, 0.5, 0.2141], ["Ga", 0.1667, 0.8333, 0.2141], ["Ga", 0.0, 0.0, 0.2141], ["Ga", 0.1667, 0.3333, 0.2141], ["Ga", 0.3333, 0.6667, 0.2141], ["Ga", 0.3333, 0.1667, 0.2141], ["Ga", 0.5, 0.5, 0.2141], ["Ga", 0.6667, 0.8333, 0.2141], ["Ga", 0.5, 0.0, 0.2141], ["Ga", 0.6667, 0.3333, 0.2141], ["Ga", 0.8333, 0.6667, 0.2141], ["Ga", 0.8333, 0.1667, 0.2141], ["N", 0.1667, 0.6667, 0.2273], ["N", 0.3333, 1.0, 0.2273], ["N", 0.1667, 0.1667, 0.2273], ["N", 0.3333, 0.5, 0.2273], ["N", 0.5, 0.8333, 0.2273], ["N", 0.5, 0.3333, 0.2273], ["N", 0.6667, 0.6667, 0.2273], ["N", 0.8333, 1.0, 0.2273], ["N", 0.6667, 0.1667, 0.2273], ["N", 0.8333, 0.5, 0.2273], ["N", 0.0, 0.8333, 0.2273], ["N", 1.0, 0.3333, 0.2273], ["H", 0.3333, 1.0, 0.2483], ["H", 0.1667, 0.1667, 0.2483], ["H", 0.3333, 0.5, 0.2483], ["H", 0.5, 0.8333, 0.2483], ["H", 0.6667, 0.6667, 0.2483], ["H", 0.6667, 0.1667, 0.2483], ["H", 0.8333, 0.5, 0.2483], ["H", 0.0, 0.8333, 0.2483], ["H", 1.0, 0.3333, 0.2483], ["O", 0.057, 0.75, 0.8656], ["B", 0.2193, 0.1769, 0.6834], ["Si", 0.178, 0.6283, 0.91], ["Si", 0.6549, 0.6769, 0.6324], ["O", 0.5234, 0.3321, 0.9156], ["O", 0.7216, 0.3954, 0.7409], ["O", 0.8638, 0.6606, 0.96], ["B", 0.0236, 0.588, 0.6978], ["B", 0.1769, 0.8108, 0.6362], ["O", 0.0294, 0.7247, 0.6342], ["O", 0.052, 0.9283, 0.7335], ["O", 0.0197, 0.5485, 0.8419], ["O", 0.0229, 0.709, 0.7053], ["O", 0.835, 0.0355, 0.6604], ["B", 0.2586, 0.3554, 0.7898], ["Si", 0.3925, 0.2924, 0.9358], ["B", 0.9815, 0.1977, 0.7981], ["O", 0.2983, 0.1217, 0.9389], ["O", 0.85, 0.2141, 0.966], ["B", 0.3671, 0.7816, 0.9494], ["Si", 0.5482, 0.2793, 0.8858], ["O", 0.4444, 0.8699, 0.8125], ["B", 0.379, 0.5934, 0.6272], ["O", 0.8284, 0.6726, 0.74], ["O", 0.8555, 0.8981, 0.7013], ["O", 0.1504, 0.4753, 0.9182], ["O", 0.3453, 0.6742, 0.9652], ["O", 0.653, 0.4087, 0.8669], ["B", 0.8832, 0.164, 0.7525], ["B", 0.6847, 0.1704, 0.9125], ["O", 0.4512, 0.1588, 0.7797], ["Si", 0.0206, 0.8555, 0.8491], ["O", 0.6266, 0.5161, 0.6504], ["B", 0.4004, 0.9138, 0.7193], ["O", 0.2814, 0.9844, 0.8991], ["Si", 0.9768, 0.0291, 0.9294], ["B", 0.2385, 0.2354, 0.6301], ["O", 0.3162, 0.4375, 0.8155], ["O", 0.6577, 0.5072, 0.7013], ["O", 0.9354, 0.0859, 0.7412], ["O", 0.1588, 0.3634, 0.9646], ["O", 0.5864, 0.3415, 0.8117], ["O", 0.3688, 0.0174, 0.7175], ["O", 0.9814, 0.4853, 0.7576], ["B", 0.8964, 0.6591, 0.813], ["O", 0.9212, 0.4581, 0.7049], ["O", 0.3085, 0.2551, 0.7875], ["B", 0.5913, 0.7664, 0.8457], ["O", 0.5531, 0.0532, 0.6158], ["O", 0.2398, 0.8767, 0.6128], ["O", 0.3044, 0.4485, 0.7652], ["Si", 0.6918, 0.5219, 0.7356], ["Si", 0.8207, 0.329, 0.953], ["B", 0.9291, 0.7584, 0.6361], ["B", 0.9383, 0.4051, 0.8429], ["O", 0.3693, 0.6925, 0.6141], ["O", 0.6449, 0.8597, 0.8238], ["Si", 0.8085, 0.9268, 0.8785], ["O", 0.4068, 0.196, 0.8678], ["O", 0.9828, 0.3193, 0.8522], ["B", 0.9261, 0.1769, 0.8479], ["O", 0.3183, 0.7612, 0.9233], ["Si", 0.8643, 0.3877, 0.7354], ["O", 0.3345, 0.1795, 0.6931], ["B", 0.5201, 0.2032, 0.8043], ["O", 0.4901, 0.5632, 0.6186], ["O", 0.3288, 0.7963, 0.7031], ["O", 0.6836, 0.3265, 0.965], ["O", 0.6028, 0.1686, 0.8916], ["O", 0.2526, 0.8307, 0.6593], ["O", 0.9608, 0.4881, 0.9626], ["Si", 0.8545, 0.1724, 0.645], ["O", 0.1738, 0.3069, 0.6158], ["O", 0.6855, 0.8152, 0.6144], ["O", 0.4191, 0.336, 0.9689], ["O", 0.9869, 0.7977, 0.8173], ["O", 0.9397, 0.1296, 0.8231], ["O", 0.721, 0.1918, 0.6497], ["B", 0.4372, 0.5577, 0.8177], ["O", 0.0753, 0.7311, 0.759], ["O", 0.9379, 0.865, 0.6514], ["O", 0.3074, 0.3602, 0.9224], ["O", 0.1386, 0.7745, 0.9644], ["B", 0.6073, 0.9642, 0.9483], ["O", 0.1617, 0.0065, 0.8511], ["O", 0.8072, 0.6779, 0.6192], ["O", 0.8591, 0.0864, 0.869], ["Si", 0.9966, 0.764, 0.7347], ["O", 0.0975, 0.1271, 0.6976], ["Si", 0.9981, 0.6519, 0.9503], ["O", 0.4873, 0.631, 0.8423], ["B", 0.3483, 0.1279, 0.719], ["O", 0.4811, 0.7025, 0.7453], ["B", 0.5246, 0.8369, 0.7532], ["B", 0.9948, 0.6009, 0.7709], ["B", 0.5655, 0.8726, 0.8039], ["B", 0.0901, 0.6484, 0.8613], ["O", 0.4999, 0.9251, 0.7372], ["B", 0.4416, 0.9719, 0.8277], ["Si", 0.3009, 0.0291, 0.8667], ["O", 0.6537, 0.0496, 0.9263], ["O", 0.0373, 0.194, 0.9225], ["Si", 0.9875, 0.0164, 0.7193], ["O", 0.6006, 0.8904, 0.7767], ["O", 0.663, 0.3062, 0.6158], ["O", 0.6466, 0.8152, 0.8714], ["O", 0.337, 0.1925, 0.7414], ["O", 0.285, 0.5116, 0.6469], ["O", 0.3557, 0.9381, 0.85], ["O", 0.5218, 0.62, 0.7945], ["B", 0.6398, 0.1819, 0.6268], ["O", 0.6766, 0.7499, 0.6629], ["O", 0.9125, 0.5818, 0.7926], ["Si", 0.1254, 0.4089, 0.6356], ["O", 0.8771, 0.1581, 0.6125], ["O", 0.8723, 0.1714, 0.7799], ["O", 0.6697, 0.9061, 0.9622], ["O", 0.7969, 0.2989, 0.9203], ["O", 0.1091, 0.2835, 0.7896], ["O", 0.2181, 0.2286, 0.6573], ["O", 0.5581, 0.5112, 0.7491], ["O", 0.8349, 0.9366, 0.9117], ["Si", 0.1601, 0.3478, 0.9321], ["B", 0.2389, 0.7494, 0.6816], ["O", 0.1883, 0.6427, 0.8773], ["O", 0.1328, 0.6095, 0.6814], ["Si", 0.7046, 0.4203, 0.8352], ["O", 0.0018, 0.3077, 0.6558], ["O", 0.8961, 0.8659, 0.8631], ["O", 0.5276, 0.1107, 0.8217], ["O", 0.8041, 0.351, 0.8338], ["O", 0.0814, 0.9784, 0.9164], ["Si", 0.462, 0.5691, 0.7637], ["B", 0.3633, 0.2044, 0.7699], ["Si", 0.8245, 0.8923, 0.6692], ["O", 0.0397, 0.6389, 0.9193], ["B", 0.6396, 0.5114, 0.676], ["O", 0.0789, 0.4845, 0.6133], ["O", 0.969, 0.9998, 0.9619], ["O", 0.4659, 0.9274, 0.9587], ["B", 0.2193, 0.0256, 0.9183], ["O", 0.7825, 0.5877, 0.8295], ["O", 0.305, 0.1847, 0.6155], ["O", 0.8395, 0.2323, 0.7347]]}, "definitions": "The barrier for holes is the channel's valence edge less the insulator's, and that for electrons is the insulator's conduction edge less the channel's. By our own rule, the glass's valence edge passes over one filled level for every 20 anions, which in oxides usually puts it 0.2 to 0.7 eV under the highest, and with nitrogen can put it further. Its conduction edge passes over up to as many empty levels that are spread over fewer than ten atoms.", "run_times": ["r²SCAN and HSE06 on the channel's crystal (4 atoms): 11 s on 16 vCPUs (Intel Xeon).", "melt, quench and vibrations of the glass with PET-MAD, 6 runs (127 atoms): 986 to 2,256 s each on 4 vCPUs (AMD EPYC, Intel Xeon).", "r²SCAN relaxation of the glass in the DFT code, 6 runs (127 atoms): 187 to 671 s each on 16 vCPUs (AMD EPYC).", "levels of the glass in the DFT code, once with HSE06 and twice with dielectric-dependent PBE0, 6 runs (127 atoms): 265 to 367 s each on 16 vCPUs (AMD EPYC, Intel Xeon).", "melt and quench of the insulator on the channel with PET-MAD, 10 runs (312 atoms): 804 to 2,173 s each on 16 vCPUs (AMD EPYC, Intel Xeon).", "r²SCAN relaxation of the stack in the DFT code, 10 runs (402 atoms): 399 to 2,012 s each on 16 vCPUs (AMD EPYC, Intel Xeon)."]}